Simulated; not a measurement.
{"reaction": "Ru(dmbd)(CO)3 → Ru(CO)3 + dmbd", "what": "Loss of dmbd from tricarbonyl(2,3-dimethylbutadiene)ruthenium as a neutral molecule, in the gas", "ligands": {"dmbd": "2,3-dimethylbutadiene", "CO": "carbonyl"}, "about": "Each species is calculated as one uncharged molecule in vacuum, in its lowest form found, whatever its form in a real solid, liquid or vapour. Molecules are chosen to fill series, and some have never been made.", "series": ["Loss of L from Ru(CO)3L as a neutral molecule, in the gas"], "method": {"program": "The DFT code, in Gaussian basis sets, with all electrons and scalar relativity (X2C).", "structures": "Shapes, conformers and spins were searched with the learned potential OrbMol-v2. The lowest few of each spin were then relaxed in PBE0-D3(BJ), which also gave the harmonic vibrations. That used x2c-TZVPPall on C and H, and the energies' basis on other atoms.", "energies": "Single points on those structures, each with a search for lower electronic states, in x2c-TZVPPall (quadruple zeta from K on) with added diffuse functions, and with no counterpoise correction. Open shells are unrestricted, and so is a singlet where that lowers it. Each species has the spin that is lowest in ωB97M-V, which is the main method. ωB97M(2) is a double hybrid. Its second-order term can fail badly for a partly filled d shell, above all in the first row.", "CCSD(T)": "On restricted Hartree–Fock orbitals, in x2c-TZVPPall, plus MP2's change on going to x2c-QZVPPall with added diffuse functions. Hf to Hg instead have cc-pwCVTZ-PP and cc-pwCVQZ-PP, with core potentials. The valence is correlated, with any shells just under it, and the rest is frozen. It isn't extrapolated to a complete basis.", "thermal_terms": "An ideal gas at 1 bar, of rigid rotors with PBE0-D3(BJ)'s unscaled harmonic vibrations. The entropy of modes under about 100 cm⁻¹ is damped by Grimme's formula. Only one conformer counts, so entropies and free energies of floppy molecules are rough. All the methods share these terms, and the spin–orbit shift.", "charges_and_bond_orders": "Intrinsic charges and spin populations come from the DFT code's own form of intrinsic atomic orbitals, and bond orders are Wiberg–Mayer indices in similar orbitals.", "spin_orbit_coupling": "Its shift is that of self-consistent two-component PBE0, in a triple-zeta basis with spin–orbit core potentials on heavy atoms. A light degenerate radical has its first-order lowering instead, and a free F, Cl or Br atom has its hydride's shift plus that lowering (an atom's from the DFT code's built-in PBE atom)."}, "check_against_measurements": "This reaction counts as unchecked, as the check had too few cases like it. On 25 measured binding enthalpies of neutral ligands (mostly CO on transition metals, and amines and ethers on group 13), ωB97M-V is off by a mean of 13 kJ/mol (12%), and misses the marks that were set beforehand.", "check_of_the_search": "Of 139 random reactions that were searched again, with 2.5 times the effort and other random starts, 0 of 263 species and 2 of 32 saddles came out over 4 kJ/mol lower. The largest fall in a barrier was 41 kJ/mol (13%). The reaction enthalpies moved by a mean of 0.1 kJ/mol (0.04%). That leaves out 1 whose repeat hadn't ended.", "products_less_reactants": {"enthalpy_at_298_K_kJ_per_mol": {"ωB97M-V": 279.2, "PBE0-D3(BJ)": 277.6, "r²SCAN-D4": 276.3, "ωB97M(2)": 311.2, "CCSD(T)": 289.2}, "agreement": "The 5 values agree on its sign. They span 35 kJ/mol, or 13% of ωB97M-V's.", "its_parts_kJ_per_mol": {"ωB97M-V electronic energy": 285.4, "spin–orbit shift": -0.1, "PBE0-D3(BJ) zero-point energy": -8.0, "heating to 298 K": 1.9}, "PBE0-D3(BJ)_entropy_at_298_K_J_per_mol_K": 202, "ωB97M-V_Gibbs_energy_at_1_bar_kJ_per_mol": {"298 K": 219, "500 K": 176, "700 K": 135}, "D3(BJ)_dispersion's_part_of_PBE0's_value_kJ_per_mol": 22.9}, "the_broken_bond_in_PBE0-D3(BJ)": {"ligand": "dmbd", "binds": "by 4 of its 4 possible donor atoms", "distances_Å": {"Ru–C": [2.183, 2.183, 2.199, 2.199]}, "sum_of_those_bonds'_orders": 1.48, "ligand's_intrinsic_charge_e": -0.37, "ligand's_Bader_charge_e": -0.27, "electronic_energy_to_part_the_unrelaxed_fragments_kJ_per_mol": 547, "their_relaxation_afterwards_kJ_per_mol": {"the rest": -76, "the ligand": -185}}, "ceilings_on_the_rate": {"method": "A rough ceiling, as no path was searched: the equilibrium constant, times the rate at which the two products would rejoin if every collision of hard spheres 5 Å across did so, and at most kT/h. A barrier to rejoining, a change of spin or the need to line up makes the real rate lower, perhaps by powers of ten. It's the forward rate alone, in the high-pressure limit, so a small molecule at a reactor's pressure can be far slower, and a surface far faster. The rates aren't checked against measurements, and an error of 10 kJ/mol changes one 8-fold at 300 °C. The methods share their entropies, whose error can be tenfold too, and isn't in the spread.", "200 °C": {"log10_of_the_rate_per_s": {"ωB97M-V": -10.4, "PBE0-D3(BJ)": -10.2, "r²SCAN-D4": -10.1, "ωB97M(2)": -13.9, "CCSD(T)": -11.5}, "spread_across_methods_in_powers_of_ten": 3.9, "in_ωB97M-V": {"set_by": "the products' parting", "ΔH_kJ_per_mol": 277, "log10_of_the_prefactor_of_exp(−ΔH/RT)_per_s": 20.2}}, "300 °C": {"log10_of_the_rate_per_s": {"ωB97M-V": -5.0, "PBE0-D3(BJ)": -4.9, "r²SCAN-D4": -4.8, "ωB97M(2)": -7.9, "CCSD(T)": -5.9}, "spread_across_methods_in_powers_of_ten": 3.2, "in_ωB97M-V": {"set_by": "the products' parting", "ΔH_kJ_per_mol": 276, "log10_of_the_prefactor_of_exp(−ΔH/RT)_per_s": 20.1}}, "400 °C": {"log10_of_the_rate_per_s": {"ωB97M-V": -1.3, "PBE0-D3(BJ)": -1.1, "r²SCAN-D4": -1.0, "ωB97M(2)": -3.8, "CCSD(T)": -2.0}, "spread_across_methods_in_powers_of_ten": 2.7, "in_ωB97M-V": {"set_by": "the products' parting", "ΔH_kJ_per_mol": 275, "log10_of_the_prefactor_of_exp(−ΔH/RT)_per_s": 20.0}}}, "species": [{"species": "Ru(dmbd)(CO)3", "name": "tricarbonyl(2,3-dimethylbutadiene)ruthenium", "formula": "C9H10O3Ru", "spin": "singlet", "spins_tried": ["singlet", "triplet"], "starts_relaxed": {"by the learned potential": 30, "by DFT, until clearly higher": 2}, "in_PBE0-D3(BJ)": {"bonds_to_the_centre": [{"ligand": "dmbd", "count": 1, "binds": "by 4 of its 4 possible donor atoms", "distances_Å": {"Ru–C": [2.183, 2.183, 2.199, 2.199]}, "sum_of_those_bonds'_orders": 1.48, "ligand's_intrinsic_charge_e": -0.37}, {"ligand": "CO", "count": 3, "distances_Å": {"Ru–C": 1.912}, "bond_order": 0.89, "relaxed_force_constant_N_per_m": 270, "ligand's_intrinsic_charge_e": -0.1}], "angles_degrees": {"C–Ru–C": [93, 99], "C–Ru–dmbd": [119, 121]}, "centre's_charge_e": {"intrinsic": 0.65, "Bader": 0.78}, "dipole_moment_D": 3.04, "highest_filled_level_eV": -6.58, "orbital_gap_eV": 5.87, "zero_point_energy_kJ_per_mol": 445.9, "entropy_at_298_K_J_per_mol_K": 492, "strongest_harmonic_infrared_bands_[cm⁻¹,km/mol]": [[547, 81], [581, 106], [2086, 859], [2097, 1038], [2158, 647]], "atoms_Å": "Ru 0.000 0.000 0.000; C -1.818 0.121 1.203; C -1.165 1.399 1.233; C -0.740 2.020 2.527; C -0.915 1.999 -0.031; C -0.204 3.308 -0.184; C -1.347 1.252 -1.177; H -1.880 -0.407 2.148; H -2.677 -0.032 0.562; H -0.608 1.255 3.292; H 0.187 2.586 2.444; H -1.519 2.703 2.879; H 0.554 3.472 0.580; H -0.927 4.126 -0.121; H 0.273 3.370 -1.162; H -1.032 1.631 -2.143; H -2.330 0.799 -1.188; C 1.054 -0.697 1.435; O 1.654 -1.104 2.315; C 1.541 0.473 -1.029; O 2.440 0.784 -1.657; C -0.426 -1.650 -0.868; O -0.735 -2.614 -1.388"}}, {"species": "Ru(CO)3", "name": "tricarbonylruthenium", "formula": "C3O3Ru", "spin": "singlet", "spins_tried": ["singlet", "triplet"], "electronic_energies_of_other_low_spins_over_this_one_kJ_per_mol": {"triplet": {"ωB97M-V": 30.9, "PBE0-D3(BJ)": 32.8, "r²SCAN-D4": 33.7, "ωB97M(2)": 52.9}}, "starts_relaxed": {"by the learned potential": 22, "by DFT, until clearly higher": 11}, "in_PBE0-D3(BJ)": {"bonds_to_the_centre": [{"ligand": "CO", "count": 2, "distances_Å": {"Ru–C": 1.918}, "bond_order": 0.94, "relaxed_force_constant_N_per_m": 229, "ligand's_intrinsic_charge_e": -0.09}, {"ligand": "CO", "count": 1, "distances_Å": {"Ru–C": 1.799}, "bond_order": 1.38, "relaxed_force_constant_N_per_m": 426, "ligand's_intrinsic_charge_e": 0.01}], "angles_degrees": {"C–Ru–C": [88, 147]}, "centre's_charge_e": {"intrinsic": 0.17, "Bader": 0.53}, "dipole_moment_D": 2.65, "highest_filled_level_eV": -6.51, "orbital_gap_eV": 3.43, "zero_point_energy_kJ_per_mol": 64.8, "entropy_at_298_K_J_per_mol_K": 365, "strongest_harmonic_infrared_bands_[cm⁻¹,km/mol]": [[410, 68], [611, 17], [625, 27], [2071, 2763], [2164, 154]], "atoms_Å": "Ru 0.000 0.000 0.000; C -0.843 -0.932 -1.448; O -1.187 -1.608 -2.300; C 1.559 0.213 1.095; O 2.551 0.173 1.658; C -0.520 -1.333 1.091; O -0.866 -2.169 1.794"}}, {"species": "dmbd", "name": "2,3-dimethyl-1,3-butadiene", "formula": "C6H10", "smiles": "C=C(C)C(=C)C", "spin": "singlet"}], "run_times": ["search over shapes, conformers and spins, with the learned potential OrbMol-v2, 3 runs (7 to 23 atoms): 27 to 299 s each on 4 vCPUs (AMD EPYC, Intel Xeon).", "PBE0-D3(BJ) relaxations and vibrations, in the DFT code (23 atoms): 306 s on 16 vCPUs (AMD EPYC).", "single points in four functionals, with PBE0's charges and bond orders, in the DFT code (23 atoms): 162 s on 16 vCPUs (AMD EPYC).", "PBE0-D3(BJ) relaxations and vibrations, in the DFT code, 2 runs (7 to 16 atoms): 54 to 2,906 s each on 4 vCPUs (AMD EPYC).", "single points in four functionals, with PBE0's charges and bond orders, in the DFT code, 3 runs (7 to 16 atoms): 47 to 170 s each on 4 vCPUs (AMD EPYC).", "PBE0 single points without and with spin–orbit coupling, in the DFT code (23 atoms): 20 s on 8 vCPUs (AMD EPYC).", "CCSD(T) in a triple-zeta basis, and MP2 in a quadruple-zeta one, in the DFT code (23 atoms): 45 s on one H200.", "PBE0 single points without and with spin–orbit coupling, in the DFT code, 2 runs (7 to 16 atoms): 7 to 11 s each on 4 vCPUs (AMD EPYC).", "CCSD(T) in a triple-zeta basis, and MP2 in a quadruple-zeta one, in the DFT code, 2 runs (7 to 16 atoms): 40 to 45 s each on 16 vCPUs (AMD EPYC).", "PBE0-D3(BJ) single points of the two unrelaxed fragments, in the DFT code (7 atoms): 23 s on 8 vCPUs (AMD EPYC)."]}